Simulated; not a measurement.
{"formula": "KGeON", "space_group": "Pca2_1", "property": "lattice thermal conductivity", "of": {"temperature_K": 300}, "method": {"name": "the phonons' Boltzmann equation with three-phonon, four-phonon and isotope scattering, and wave-like tunnelling between branches, on forces from r²SCAN", "program": "The DFT code, phono3py 4.13 and FourPhonon 1.3, with our own scripts for the force constants", "known_error": "In our test of r²SCAN near 300 K on 44 crystals that are bonded in three dimensions, it lay typically 13% above single crystals' measured values and 50% above polycrystals', and one in ten was off by a factor of 2."}, "notes": ["The crystal is taken as perfectly ordered, and any mixing of its elements on one kind of site, as in a solid solution, would usually lower the conductivity, and greatly if their masses differ widely.", "The conductivity is a mean over directions, for the perfect lattice as it is at 0 K, whether or not that survives to this temperature.", "The force constants were fitted to the forces in 86 randomly displaced supercells, with Born charges found by perturbation theory with r²SCAN.", "The strongest bonds set the cubic forces' share, which says little of a loosely held atom.", "The carriers' medians are weighted by the heat that each mode carries, and that of the free path needn't be the product of the other two. These medians follow whichever modes still carry the heat, so more scattering can raise them.", "The carriers' speed along a direction is only its part that way, and the figures that name no direction are of the mean.", "Branches are counted from the lowest at each wavevector.", "The phonons' mesh has 405 wavevectors, and a listed mode's share of the heat is that of all its equivalent wavevectors together. The modes nearest Γ also stand for the longer waves that the mesh misses, so their shares, and those of the lowest frequencies, depend on the mesh.", "Tunnelling between branches is in the conductivity, and is left out of the shares of the heat and of the medians.", "Wavevectors q are in the reciprocal axes of the conventional cell.", "The remaining notes are on the crystal's structure and ground state.", "The gap in r²SCAN is typically 20 to 30% too narrow, by our tests."], "structure": {"cell": {"a": 5.744, "b": 8.073, "c": 5.23}, "sites": [["K", "4a", 0.0461, 0.1372, 0], ["Ge", "4a", 0.091, 0.5949, 0.0302], ["O", "4a", 0.0295, 0.8044, 0.9964], ["N", "4a", 0.127, 0.5413, 0.3748]], "relaxed_in": "r²SCAN", "starting_structure": "a calculated one from the Materials Project"}, "values": {"conductivity_W_per_m_K": 4.1, "conductivity_by_axis_W_per_m_K": {"a": 4.5, "b": 1.8, "c": 6.0}, "isotopically_pure_conductivity_W_per_m_K": 4.2, "conductivity_in_100_nm_grains_W_per_m_K": 2.8, "conductivity_by_axis_within_one_100_nm_grain_W_per_m_K": {"a": 2.9, "b": 1.3, "c": 4.2}, "frequency_below_which_heat_is_carried_in_100_nm_grains_cm-1": {"50%": 75, "90%": 348}, "percent_of_heat_by_the_lowest_three_branches_in_100_nm_grains": 57, "lattice_thermal_diffusivity_mm2_per_s": 2.0, "isochoric_heat_capacity_MJ_per_m3_K": 2.1, "heat_carriers": {"median_free_path_nm": 33, "median_speed_km_per_s": 3.0, "median_lifetime_ps": 8.8, "percent_of_heat_capacity_that_carries_half_the_heat": 0.61}, "heat_carriers_along_the_best_direction": {"median_speed_km_per_s": 2.8, "median_lifetime_ps": 8.2, "percent_of_heat_capacity_that_carries_half_the_heat": 0.39}, "heat_carriers_along_the_worst_direction": {"median_speed_km_per_s": 1.8, "median_lifetime_ps": 8.1, "percent_of_heat_capacity_that_carries_half_the_heat": 0.27}, "frequency_below_which_heat_is_carried_cm-1": {"50%": 60, "90%": 301}, "percent_of_heat_by_frequency_cm-1": {"0 to 50": 38, "50 to 100": 35, "100 to 150": 9, "150 to 200": 4, "200 to 250": 2, "250 to 300": 1, "300 to 350": 4, "350 to 400": 2, "over 400": 4}, "percent_of_heat_by_branch": {"1": 21, "2": 32, "3": 18, "4": 2, "5": 2, "6": 1, "7 to 48": 24}, "modes_that_carry_the_most_heat": [{"branch": 2, "at": "q = (1/9, 0, 0)", "equivalent_wavevectors": 2, "frequency_cm-1": 25, "speed_km_per_s": 4.0, "lifetime_ps": 140, "percent_of_heat": 7.5}, {"branch": 2, "at": "q = (0, 0, 1/9)", "equivalent_wavevectors": 2, "frequency_cm-1": 26, "speed_km_per_s": 3.6, "lifetime_ps": 82, "percent_of_heat": 4.1}, {"branch": 3, "at": "q = (1/9, 0, 1/9)", "equivalent_wavevectors": 4, "frequency_cm-1": 62, "speed_km_per_s": 6.0, "lifetime_ps": 17, "percent_of_heat": 3.9}, {"branch": 3, "at": "q = (0, 0, 1/9)", "equivalent_wavevectors": 2, "frequency_cm-1": 52, "speed_km_per_s": 7.0, "lifetime_ps": 17, "percent_of_heat": 3.2}, {"branch": 3, "at": "q = (1/9, 1/5, 1/9)", "equivalent_wavevectors": 8, "frequency_cm-1": 70, "speed_km_per_s": 5.4, "lifetime_ps": 8.2, "percent_of_heat": 3.0}, {"branch": 1, "at": "q = (0, 0, 1/9)", "equivalent_wavevectors": 2, "frequency_cm-1": 20, "speed_km_per_s": 2.9, "lifetime_ps": 88, "percent_of_heat": 3.0}, {"branch": 3, "at": "q = (0, 1/5, 1/9)", "equivalent_wavevectors": 4, "frequency_cm-1": 61, "speed_km_per_s": 5.6, "lifetime_ps": 10.0, "percent_of_heat": 2.3}, {"branch": 2, "at": "q = (0, 1/5, 0)", "equivalent_wavevectors": 2, "frequency_cm-1": 21, "speed_km_per_s": 2.3, "lifetime_ps": 87, "percent_of_heat": 2.3}], "heat_capacity_weighted_anharmonic_linewidth_percent_of_frequency": 2.1, "cubic_forces_at_classical_thermal_displacements_percent_of_harmonic": 16, "four_phonon_percent_of_heat_carrying_phonons_scattering": 10, "tunnelling_percent_of_conductivity": 7}, "ground_state": {"method": "r²SCAN", "program": "dft", "energy_above_hull_meV_per_atom": 0, "magnetic_order": "none"}, "notes_on_the_results": {"notes": ["The conductivity would be 11% higher without four-phonon scattering, and 1% lower in the relaxation-time approximation.", "Our own correction for the longest sound waves, which phono3py's mesh samples poorly, gives 15% of the conductivity.", "The grains' walls are taken to scatter every phonon. The conductivity in grains includes 0.28 W/(m K) of tunnelling, which was calculated again with the walls' scattering added to the modes' widths. The values by axis within one grain include tunnelling.", "Tunnelling isn't calculated again for the mean values without four-phonon scattering and with one isotope of each element, but is held at 0.28 W/(m K).", "By the fitted force constants, the lowest optical mode at Γ is 74 cm⁻¹, with 64% of its kinetic energy on K, 20% on Ge and 11% on N; and the lowest mode of the waves that double the cell, at q = (0, 1/2, 0), is 34 cm⁻¹, moving the atoms mostly along a, with 62% of its kinetic energy on Ge, 14% on K, 13% on N and 12% on O. Under 40 cm⁻¹ the fit can be off by tens of cm⁻¹, and can hide a weak instability. A mode can be low because its atoms are heavy, so these shares needn't show which atom is held most loosely.", "A separate calculation of its harmonic spectrum, by frozen waves, found no imaginary mode at its own wavevectors."]}, "run_times": {"this_property": ["Drawing of randomly displaced supercells: 4 s on 4 vCPUs (AMD EPYC).", "r²SCAN single point, 76 runs: from 10 s (48 atoms, 6 k-points) to 94 s (80 atoms, 2×2×2 k-mesh) on 4 vCPUs, summing to 35 min.", "r²SCAN single point, 14 runs: from 9 s (80 atoms, 4 k-points) to 18 s (80 atoms, 6 k-points) on 16 vCPUs, summing to 3.0 min.", "r²SCAN DFPT permittivity and Born charges with their ground state (16 atoms, 36 k-points, further k-points of its own for the field's response): 47 s on 4 vCPUs (Intel Xeon 6975P-C).", "phono3py and FourPhonon, phonon Boltzmann transport with three-phonon scattering and randomly sampled four-phonon processes, after a fit of force constants to given forces (16 atoms, 405 three-phonon q-points): 6.3 min on 16 vCPUs (Intel Xeon).", "Together these used 4.9 vCPU-hours."]}}